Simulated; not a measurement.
{"formula": "Tl4CdI6", "space_group": "P4/mnc", "property": "the gap in a hybrid made for molecules, with unscreened exchange at long range", "method": {"name": "a long-range corrected hybrid, starting from the crystal as relaxed in r²SCAN+rVV10", "program": "dft", "settings": {"hybrid": "CAM-B3LYP"}, "run_in": "CAM-B3LYP", "as_run": ["The DFT code calculated the crystal as relaxed in r²SCAN+rVV10, with no atom moved, in CAM-B3LYP, which has 19% exact exchange at short range and 65% at long range, with parameters fitted to molecules."], "in_general": "CAM-B3LYP (Yanai et al., 2004) and LC-ωPBE (Vydrov and Scuseria, 2006) lack a crystal's screening. Spin–orbit coupling and zero-point motion are left out. Allowing for those, in our tests CAM-B3LYP's gaps were 1 to 3 eV too wide in semiconductors and main-group oxides, and LC-ωPBE's 4 to 5, reaching 5 and 7 with partly filled d shells. CAM-B3LYP was within about 1 eV in alkali halides and alkaline-earth fluorides. The DFT code gives the levels and the moments. Our own scripts find the band edges, taking levels between the k-mesh's points from a like hybrid of shorter range.", "caveats": ["Spin–orbit coupling, which is left out, may narrow this gap. In our tests on 202 insulators with thallium, pooled over methods from PBE and r²SCAN to hybrids and G₀W₀, it took 0.15 eV off the gap in the median, and up to 1.0."]}, "notes": ["The DFT code calculated the crystal as relaxed in r²SCAN+rVV10, with no atom moved, in CAM-B3LYP, which has 19% exact exchange at short range and 65% at long range, with parameters fitted to molecules."], "structure": {"cell": {"a": 9.102, "c": 9.706}, "sites": [["Tl", "8g", 0.1457, 0.6457, 0.25], ["Cd", "2a", 0, 0, 0], ["I", "4e", 0, 0, 0.2933], ["I", "8h", 0.1417, 0.3122, 0]], "relaxed_in": "r²SCAN+rVV10", "starting_structure": "a measured one from the Crystallography Open Database"}, "values": {"band_gap_by_CAM-B3LYP_in_eV": 5.11}, "notes_on_the_results": {"notes": ["Band gap (CAM-B3LYP): 5.11 eV, direct, at Γ. Spin–orbit coupling, which is left out, may narrow this gap. In our tests on 202 insulators with thallium, pooled over methods from PBE and r²SCAN to hybrids and G₀W₀, it took 0.15 eV off the gap in the median, and up to 1.0. r²SCAN+rVV10's own gap is 2.32 eV, and direct."]}, "run_times": {"this_calculation": ["CAM-B3LYP single point (22 atoms, 3×3×3 k-mesh): 2.0 min on 32 vCPUs (AMD EPYC).", "The DFT code, double-range-separated hybrid single point with band energies (22 atoms, 3×3×3 k-mesh, bands at 5 k-points): 13 min on 32 vCPUs (Intel Xeon).", "Together these used 7.9 vCPU-hours."]}}